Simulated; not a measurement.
{"material": "amorphous Ti₀.₉Ta₀.₁O₁.₇₆N₀.₂ on GaN", "family": "amorphous insulators on GaN and silicon carbide", "design": {"channel": "GaN", "host": "Ti", "guest": "Ta", "share": 0.1, "nitrogen": 0.1}, "what": "one cell of amorphous Ti₀.₉Ta₀.₁O₁.₇₆N₀.₂", "formula": "Ta4Ti32N8O62", "method": "Quenched from the melt with the learned potential PET-MAD, which also gave the vibrations, and relaxed with its cell in r²SCAN (our DFT code). The gap with vibrations is from one snapshot, so its difference from the gap at rest is noisy. A gap is at Γ. It passes over one filled level for every 20 anions, and up to as many empty ones that are spread over fewer than ten atoms. The number of empty levels that are passed over is 0 in r²SCAN, 0 in HSE06, and in dielectric-dependent PBE0 0 at rest and 3 in the snapshot. So those four gaps may not all end on the same level. With no empty level passed over in each, and the same filled ones, the gaps would be 2.86, 3.88, 4.25 and 3.75 eV. Our DFT code is version 0.2.0, and VASP is version 6.6.1, in our patched build r10. PET-MAD gives forces in two ways, as the gradient of its energy and by a quicker direct prediction, which needn't agree with it. This cell was quenched with the gradient, and the glasses in the method's own check against measurements with the direct forces. The optical permittivity is from r²SCAN in VASP.", "check_against_measurements": {"summary": "Barriers for holes were compared with 18 photoemission values from three groups, mostly of simple oxides on GaN. A change of insulator within one group's values was 0.63 eV off, against 1.03 eV for predicting no change, but among the metal oxides alone it was hardly better than predicting no change. Barriers for electrons failed the same check (1.6 eV off, no better than no change), and oxynitrides, the interface's own dipole and the other properties are unchecked.", "properties": {"barrier for holes": {"bar": "missed, with an error in a change of 0.63 eV, where 0.5 was allowed and predicting no change gives 1.03", "least_change_taken_as_resolved": "0.65 eV"}}, "failed": {"barrier for electrons": "an error in a change of 1.63 eV, against a bar of 0.50 and 1.60 for predicting no change"}}, "known_limit": "Against 12 measured cases on GaN and SiC, ten of this method's conduction edges were within about 0.8 eV, as often high as low. MgO's was about 3 eV too low, and that of an oxide of Al and Ti 1.5 eV too high. So a change in the barrier for electrons between insulators was no better than predicting none.", "caveats": ["By our own rule, a cell is partly crystallised if its cations' strongest Bragg peak is over half a perfect crystal's. Glassy ones have 0.15 to 0.4 of it, and some lie between.", "The hybrid's gaps of these glasses can miss those of real films by about 2 eV either way. Silica's is 9.9 eV against a measured 8.9 (Afanas'ev and Stesmans, 2000), and MgO's barriers on GaN are 2.3 eV for holes and 0.1 for electrons, against a measured 1.2 and 2.8 (Supardan and colleagues, 2019)."], "quench_ps": 13.8, "partly_crystallised": false, "density_g_cm3": 3.848, "optical_permittivity_zz": 4.857, "gap_ev": {"r2scan": 2.859, "hse06": 3.876, "dielectric_dependent_pbe0": 4.252, "dielectric_dependent_pbe0_with_vibrations": 4.014}, "cations": {"Ta": {"anions_around": 5.75, "median_bond_angstrom": 2.022}, "Ti": {"anions_around": 5.125, "median_bond_angstrom": 1.913}}, "largest_force_left_ev_angstrom": 0.057, "structure_from_learned_potential": {"lattice_angstrom": [[11.411, 0.0, 0.0], [0.0, 11.411, 0.0], [0.0, 0.0, 11.411]], "sites_fractional": [["Ti", 0.2789, 0.2145, 0.2129], ["Ti", 0.0371, 0.2637, 0.3456], ["Ta", 0.372, 0.9167, 0.1326], ["O", 0.4329, 0.2119, 0.2697], ["O", 0.3576, 0.4963, 0.8855], ["Ti", 0.4703, 0.3936, 0.86], ["O", 0.3234, 0.0915, 0.0941], ["Ti", 0.0515, 0.572, 0.3398], ["N", 0.6158, 0.7197, 0.3667], ["O", 0.1057, 0.3962, 0.9089], ["O", 0.9922, 0.5615, 0.1933], ["O", 0.2968, 0.0206, 0.8555], ["O", 0.4115, 0.9494, 0.6253], ["Ti", 0.1289, 0.8415, 0.202], ["O", 0.0699, 0.1309, 0.4597], ["O", 0.8576, 0.4684, 0.7544], ["O", 0.8338, 0.4946, 0.0551], ["O", 0.7967, 0.0724, 0.868], ["O", 0.8293, 0.8323, 0.7714], ["Ti", 0.5344, 0.871, 0.6857], ["O", 0.1149, 0.7231, 0.5749], ["Ti", 0.8697, 0.4277, 0.2056], ["N", 0.1546, 0.7026, 0.2734], ["N", 0.049, 0.9121, 0.3262], ["O", 0.7227, 0.6227, 0.5512], ["Ti", 0.5137, 0.6832, 0.2316], ["Ti", 0.0065, 0.491, 0.8223], ["Ti", 0.7828, 0.6659, 0.3867], ["O", 0.5794, 0.4703, 0.7285], ["Ta", 0.5173, 0.3635, 0.5939], ["Ti", 0.5526, 0.6765, 0.5204], ["O", 0.6732, 0.6456, 0.866], ["O", 0.4144, 0.566, 0.2959], ["O", 0.9934, 0.79, 0.1156], ["O", 0.6553, 0.8654, 0.5701], ["O", 0.6522, 0.1809, 0.3732], ["Ti", 0.959, 0.0706, 0.8597], ["O", 0.5104, 0.7193, 0.6753], ["O", 0.5087, 0.5243, 0.5062], ["Ti", 0.793, 0.9182, 0.6395], ["Ti", 0.947, 0.0998, 0.5632], ["O", 0.9887, 0.3107, 0.176], ["O", 0.5445, 0.1965, 0.5582], ["O", 0.4886, 0.9898, 0.014], ["Ti", 0.7321, 0.7915, 0.8923], ["Ti", 0.3909, 0.1169, 0.9415], ["O", 0.2088, 0.508, 0.3451], ["Ti", 0.7326, 0.1654, 0.2334], ["O", 0.1886, 0.2851, 0.3414], ["N", 0.1273, 0.1158, 0.2185], ["Ti", 0.3615, 0.9167, 0.4768], ["O", 0.9189, 0.9986, 0.0832], ["O", 0.7527, 0.327, 0.2132], ["O", 0.8881, 0.1446, 0.2639], ["O", 0.3979, 0.3426, 0.4681], ["Ti", 0.2062, 0.6506, 0.6709], ["Ti", 0.6852, 0.5542, 0.0023], ["O", 0.7874, 0.5391, 0.3067], ["O", 0.7172, 0.9917, 0.2416], ["O", 0.4182, 0.7694, 0.4663], ["N", 0.283, 0.9323, 0.2694], ["O", 0.3211, 0.0897, 0.4378], ["O", 0.7728, 0.0808, 0.6163], ["Ti", 0.3457, 0.4923, 0.437], ["O", 0.367, 0.2835, 0.9389], ["Ti", 0.7193, 0.2114, 0.5212], ["Ti", 0.2029, 0.8919, 0.8782], ["N", 0.9277, 0.9239, 0.5493], ["O", 0.0542, 0.9401, 0.8637], ["O", 0.237, 0.7662, 0.7874], ["O", 0.6144, 0.9074, 0.8207], ["O", 0.195, 0.9117, 0.4957], ["Ti", 0.0416, 0.8289, 0.4715], ["O", 0.4241, 0.3208, 0.7189], ["Ti", 0.4645, 0.1526, 0.4118], ["Ta", 0.9942, 0.1413, 0.1264], ["O", 0.106, 0.5343, 0.7131], ["Ti", 0.9425, 0.645, 0.0547], ["N", 0.8031, 0.7224, 0.0336], ["Ti", 0.7272, 0.4971, 0.6659], ["O", 0.2311, 0.8699, 0.0424], ["O", 0.3709, 0.7307, 0.1501], ["O", 0.5986, 0.4306, 0.9588], ["Ti", 0.8321, 0.8636, 0.1332], ["O", 0.2968, 0.5603, 0.569], ["O", 0.7092, 0.9059, 0.0203], ["Ti", 0.2707, 0.6073, 0.2085], ["O", 0.5374, 0.1463, 0.8677], ["O", 0.9858, 0.4191, 0.3688], ["O", 0.5155, 0.9877, 0.4019], ["N", 0.6966, 0.3647, 0.5735], ["O", 0.0006, 0.6216, 0.9097], ["O", 0.6819, 0.1482, 0.077], ["O", 0.2218, 0.5471, 0.073], ["Ta", 0.6492, 0.0536, 0.9492], ["O", 0.7983, 0.7983, 0.281], ["O", 0.9903, 0.127, 0.7132], ["Ti", 0.2455, 0.4155, 0.98], ["O", 0.5261, 0.857, 0.2065], ["O", 0.8771, 0.2264, 0.4839], ["O", 0.5959, 0.6134, 0.1215], ["Ti", 0.6281, 0.8941, 0.3255], ["O", 0.2528, 0.3295, 0.1194], ["O", 0.954, 0.6822, 0.4203], ["Ti", 0.1641, 0.024, 0.3669], ["O", 0.0184, 0.1747, 0.9623]]}, "structure_after_r2scan": {"lattice_angstrom": [[11.487, 0.113, -0.006], [0.113, 11.345, -0.101], [-0.006, -0.101, 11.126]], "sites_fractional": [["Ti", 0.2697, 0.2041, 0.2048], ["Ti", 0.0458, 0.2986, 0.3903], ["Ta", 0.3684, 0.9098, 0.1295], ["O", 0.4267, 0.2067, 0.2587], ["O", 0.3605, 0.4924, 0.8958], ["Ti", 0.4722, 0.3899, 0.8628], ["O", 0.3198, 0.0799, 0.0862], ["Ti", 0.0613, 0.5969, 0.3673], ["N", 0.612, 0.7169, 0.3654], ["O", 0.1158, 0.3902, 0.8797], ["O", 0.9845, 0.5639, 0.2207], ["O", 0.2975, 0.0128, 0.8455], ["O", 0.4176, 0.9479, 0.6162], ["Ti", 0.1245, 0.855, 0.2063], ["O", 0.0806, 0.1485, 0.4856], ["O", 0.8573, 0.4713, 0.7585], ["O", 0.8442, 0.4889, 0.0572], ["O", 0.7963, 0.0431, 0.839], ["O", 0.838, 0.8113, 0.7735], ["Ti", 0.5496, 0.8788, 0.6701], ["O", 0.1329, 0.6972, 0.5129], ["Ti", 0.8607, 0.431, 0.2129], ["N", 0.1546, 0.7113, 0.2659], ["N", 0.0438, 0.9245, 0.3389], ["O", 0.7152, 0.6216, 0.5552], ["Ti", 0.5126, 0.676, 0.223], ["Ti", 0.0084, 0.4939, 0.8146], ["Ti", 0.7785, 0.6674, 0.3988], ["O", 0.5672, 0.4725, 0.73], ["Ta", 0.5184, 0.3586, 0.5963], ["Ti", 0.5386, 0.6656, 0.5093], ["O", 0.6881, 0.6238, 0.8539], ["O", 0.4166, 0.5573, 0.2868], ["O", 0.9887, 0.7951, 0.123], ["O", 0.6811, 0.8905, 0.5741], ["O", 0.6438, 0.19, 0.3631], ["Ti", 0.9515, 0.082, 0.8802], ["O", 0.5233, 0.7259, 0.6631], ["O", 0.5094, 0.5091, 0.4945], ["Ti", 0.8043, 0.9388, 0.6716], ["Ti", 0.9494, 0.1191, 0.5839], ["O", 0.9817, 0.3137, 0.2321], ["O", 0.5549, 0.1945, 0.5569], ["O", 0.4935, 0.9899, 0.0114], ["Ti", 0.7386, 0.7754, 0.8891], ["Ti", 0.3925, 0.1094, 0.9323], ["O", 0.2148, 0.5145, 0.3412], ["Ti", 0.7175, 0.1667, 0.2182], ["O", 0.1952, 0.28, 0.3443], ["N", 0.1278, 0.0996, 0.2205], ["Ti", 0.3589, 0.9135, 0.4673], ["O", 0.92, 0.0043, 0.0709], ["O", 0.7488, 0.3267, 0.1996], ["O", 0.8649, 0.1323, 0.2623], ["O", 0.4022, 0.3278, 0.4634], ["Ti", 0.2024, 0.6473, 0.6462], ["Ti", 0.6951, 0.539, 0.9969], ["O", 0.7856, 0.5294, 0.3266], ["O", 0.7047, 0.9919, 0.2249], ["O", 0.4059, 0.7591, 0.4576], ["N", 0.2876, 0.9261, 0.2731], ["O", 0.3212, 0.092, 0.4371], ["O", 0.7819, 0.1043, 0.6132], ["Ti", 0.349, 0.4788, 0.4279], ["O", 0.3748, 0.2767, 0.9456], ["Ti", 0.7279, 0.2227, 0.5111], ["Ti", 0.1989, 0.8923, 0.8694], ["N", 0.9432, 0.9451, 0.5846], ["O", 0.0568, 0.9585, 0.8643], ["O", 0.2203, 0.7696, 0.7609], ["O", 0.6199, 0.8934, 0.8166], ["O", 0.1955, 0.9185, 0.5042], ["Ti", 0.0419, 0.8451, 0.4806], ["O", 0.4222, 0.3149, 0.7212], ["Ti", 0.4646, 0.1572, 0.4068], ["Ta", 0.9851, 0.1424, 0.1473], ["O", 0.0901, 0.5527, 0.6953], ["Ti", 0.9494, 0.6417, 0.0694], ["N", 0.8078, 0.7151, 0.0368], ["Ti", 0.7204, 0.5056, 0.6792], ["O", 0.2265, 0.8661, 0.0368], ["O", 0.3711, 0.7218, 0.1395], ["O", 0.6096, 0.4162, 0.9556], ["Ti", 0.8295, 0.8653, 0.1329], ["O", 0.3049, 0.5409, 0.5732], ["O", 0.7133, 0.8997, 0.0134], ["Ti", 0.2678, 0.6065, 0.2043], ["O", 0.5331, 0.1265, 0.8445], ["O", 0.0242, 0.4497, 0.4356], ["O", 0.5138, 0.9864, 0.3961], ["N", 0.6972, 0.369, 0.5818], ["O", 0.0115, 0.6132, 0.9224], ["O", 0.6831, 0.151, 0.0518], ["O", 0.2115, 0.5334, 0.0741], ["Ta", 0.6444, 0.0408, 0.9359], ["O", 0.7868, 0.8024, 0.2815], ["O", 0.9833, 0.1554, 0.7382], ["Ti", 0.2421, 0.4046, 0.9741], ["O", 0.524, 0.8484, 0.1975], ["O", 0.8875, 0.2439, 0.4789], ["O", 0.6024, 0.6059, 0.114], ["Ti", 0.6266, 0.8924, 0.3171], ["O", 0.2156, 0.3056, 0.1031], ["O", 0.9387, 0.7064, 0.4301], ["Ti", 0.1658, 0.0454, 0.3834], ["O", 0.9869, 0.2008, 0.987]]}, "run_times": ["r²SCAN and HSE06 on the channel's crystal in our DFT code (4 atoms): 11 s on 16 vCPUs (Intel Xeon).", "melt and quench of the insulator on the channel with PET-MAD, 10 runs (286 atoms): 1,204 to 2,540 s each on 16 vCPUs (AMD EPYC, Intel Xeon).", "r²SCAN relaxation of the stack in our DFT code, 10 runs (376 atoms): 294 to 1,005 s each on 16 vCPUs (AMD EPYC, Intel Xeon).", "melt, quench and vibrations of the glass with PET-MAD, on its energy's gradient, 6 runs (106 atoms): 3,143 to 3,924 s each on 4 vCPUs (AMD EPYC).", "r²SCAN relaxation of the glass in our DFT code, 6 runs (106 atoms): 143 to 708 s each on 16 vCPUs (AMD EPYC, Intel Xeon).", "levels of the glass in our DFT code, once with HSE06 and twice with dielectric-dependent PBE0, 6 runs (106 atoms): 337 to 594 s each on 16 vCPUs (AMD EPYC)."]}